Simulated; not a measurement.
{"formula": "HfPtAu", "space_group": "P4/nmm", "property": "electric field gradients and quadrupole couplings", "method": {"name": "r²SCAN", "program": "dft", "known_error": "These runs use's own PAW data, which differ from the ground state's."}, "notes": ["The gradients are for atoms at rest. Vzz is the tensor's principal value of largest size. A coupling is the size of eQVzz/h, for the isotope's tabulated quadrupole moment Q (Stone, IAEA, INDC(NDS)-0833, 2021).", "Spin–orbit coupling is left out, which can move the gradients at and beside Hf, Pt and Au. In our tests it moved some heavy elements' by next to nothing, and Bi's in Bi₂Se₃ by over half.", "We haven't compared a gradient at Pt with measurement, so the known error doesn't cover it."], "caution": "Some of these results are doubtful; see the notes after them.", "values": {"sites": {"Hf": {"Vzz_1e21_V_per_m2": null}, "Pt": {"Vzz_1e21_V_per_m2": -18.8, "asymmetry": 0.0}, "Au": {"Vzz_1e21_V_per_m2": -17.6, "asymmetry": 0.0, "Vzz_axis": "along c (along its bonds to Hf and Pt)", "isotope": "197Au", "quadrupole_coupling_size_MHz": 233, "highest_NQR_line_MHz": 116}}}, "structure": {"origin_choice": 2, "cell": {"a": 3.509, "c": 8.659}, "sites": [["Hf", "2c", 0.25, 0.25, 0.2353], ["Pt", "2c", 0.25, 0.25, 0.9081], ["Au", "2c", 0.25, 0.25, 0.5832]], "relaxed_in": "r²SCAN", "starting_structure": "a calculated one from the Open Quantum Materials Database"}, "ground_state": {"method": "r²SCAN", "program": "dft", "energy_above_hull_meV_per_atom": 0, "magnetic_order": "none"}, "notes_on_the_results": {"notes": ["In 10²¹ V/m², Vzz comes out as +0.44 (asymmetry 0.00) at Hf. That isn't given as a value, since it changes much with the k-points.", "By Löwdin's projections in the DFT code, Au's d orbitals hold 9.59 electrons, and dxy + dx²−y² − (dxz + dyz)/2 − dz² is +0.03, with z along the axis of Vzz. These counts move charge from anions to cations, so they compare only between sites with like neighbours, and to about 0.03 electron. A positive imbalance makes Vzz more positive, but uneven p orbitals, which aren't counted, often outweigh it.", "The gradient at Pt is what is left of large parts that cancel.", "The gradient at Au is less sure than the known error says. Those of linear gold(I) were 11 to 38% too small, and those of square-planar gold(III) up to 1.9 mm/s off, most of all where the measured one is near zero.", "At Pt, a coarser mesh of k-points may change the gradient by up to a quarter, or by 0.04 × 10²¹ V/m² where it is small."]}, "run_times": {"this_property": ["r²SCAN single point with electric field gradients (6 atoms, 3,888 k-points): 79 s on 4 vCPUs (Intel Xeon).", "r²SCAN single point with electric field gradients on a coarser k-mesh as a check (6 atoms, 1,620 k-points): 67 s on 4 vCPUs (Intel Xeon).", "r²SCAN single point (6 atoms, 784 k-points): 26 s on 4 vCPUs (AMD EPYC).", "Together these used 11 vCPU-minutes."]}}